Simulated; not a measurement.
{"formula": "YAl7N8", "space_group": "Cm", "property": "point defect", "of": {"defect": "Mg on Al's site", "site": ["Al", "2a", 0.0957, 0, 0.6747]}, "method": {"name": "HSE06 supercell at one k-point, with the atoms held where r²SCAN left them after a search in PBEsol, and corrected for its size", "program": "VASP 6.6.1, with our DFT code for the band gap and the permittivities, and pydefect 0.10.1 for the correction", "known_error": "Only two deep acceptors' levels were checked, which were 0.06 and 0.13 eV deeper than measured; it binds localised holes less deeply than our study in r²SCAN, by up to 2 eV in the widest gaps."}, "notes": ["Each charge's spin was chosen in PBEsol, at a k-point that splits degenerate levels, so a higher one may be the true one. Only the nearest neighbours are listed, so longer bonds may be left out.", "The remaining notes are on the crystal's structure and ground state.", "The gap in r²SCAN is typically 20 to 30% too narrow, by our tests."], "caution": "Some of these results are doubtful; see the notes after them.", "values": {"host_band_gap_eV": 4.53, "stable_charges": null, "transition_levels": [{"charges": "+1/0", "above_valence_band_eV": null, "below_conduction_band_eV": null}, {"charges": "0/-1", "above_valence_band_eV": 0.75, "below_conduction_band_eV": 3.77}]}, "structure": {"cell": {"a": 10.182, "b": 6.377, "c": 7.505, "beta": 132.21}, "sites": [["Y", "2a", 0, 0, 0], ["Al", "2a", 0.0957, 0, 0.6747], ["Al", "2a", 0.5066, 0, 0.017], ["Al", "2a", 0.5782, 0, 0.6701], ["Al", "4b", 0.2526, 0.2555, 0.5069], ["Al", "4b", 0.3453, 0.2474, 0.1841], ["N", "2a", 0.219, 0, 0.0078], ["N", "2a", 0.285, 0, 0.6752], ["N", "2a", 0.7011, 0, 0.0124], ["N", "2a", 0.7467, 0, 0.6391], ["N", "4b", 0.0348, 0.2706, 0.1953], ["N", "4b", 0.4445, 0.2547, 0.5126]], "relaxed_in": "r²SCAN", "starting_structure": "an ordered model of a disordered alloy, made by putting other elements into a structure from the Materials Project or the Crystallography Open Database and relaxing it with the learned potential PET-OMat"}, "ground_state": {"method": "r²SCAN", "program": "our DFT code", "energy_above_hull_meV_per_atom": 152, "magnetic_order": "none"}, "notes_on_the_results": {"notes": ["Charges from +1 to −1 were calculated, in a supercell of 64 atoms whose images lie 9.8 Å apart. There, at one mean-value k-point, away from Γ, VASP relaxed nine defect structures with PBEsol, and then, with r²SCAN, the best at each charge that the defect held. A relaxation stops, often at its first step in the second functional, once it is predicted to gain under 4 meV more in the first or 8 meV in the second, and that gain is counted. One that runs out of steps may have up to 50 meV left. The size correction (after Kumagai and Oba) uses a static permittivity of 8.8 to 10.2 by axis. Of three sites it is on the one that is lowest at a charge of −1, by 0.09 and 0.36 eV in PBEsol. Its other charges were started only there, and on another site its levels may differ. Of the five sites that Al has, only three were calculated.", "VASP then ran HSE06 on four of the defect's structures and on the perfect cell, with the atoms held. Those are the states that were stable in r²SCAN or might become so, and the hybrid hasn't tested any other charge. The valence-band top is the perfect cell's highest level, moved by r²SCAN's step from its k-point to the true top, and the gap of 4.5 eV is HSE06's by our DFT code.", "A carrier is widely spread in the hybrid. In so small a cell its exchange with itself and the size correction then make its level too deep, so that isn't settled.", "As the Fermi level rises through the gap, the defect's charge seems to go from +1 to 0, then −1. (+1/0) isn't settled, and came out 0.00 eV above the valence-band top and 4.53 eV below the conduction-band bottom. (0/−1) lies 0.75 eV above the valence-band top and 3.77 eV below the conduction-band bottom.", "Counting from the valence-band top, the study from r²SCAN's energies, in the same gap, has (0/−1) at 1.00 eV. That study's energy at a charge of 0 isn't plain r²SCAN's, whose self-interaction tends to spread a carrier. The trapped hole's energy is taken from its orbital, as calculated in the same structure without that carrier.", "At a charge of −1, it has 4 N at 2.06 to 2.09 Å, where Al had 4 N at 1.90 to 1.94 Å. At a charge of 0, with one unpaired electron and 54% of the atoms' spin on one N, it has 4 N at 2.06 to 2.15 Å, where Al had 4 N at 1.90 to 1.94 Å. At a charge of +1, with two unpaired electrons and 48% of the atoms' spin on four N, it has 4 N at 2.08 to 2.11 Å, where Al had 4 N at 1.90 to 1.94 Å.", "At a charge of +1 a carrier has a wide orbital, which in so small a cell gains up to 0.18 eV too much by exchange with itself, so it may be bound that much less. With self-interaction taken out, the study in r²SCAN traps a hole 1.00 eV from the valence-band top, at a charge of 0. Methods can differ by half an eV or more on such a carrier, even on one structure.", "No starting structure put a second hole into the first one's distortion, so a state with two may lie lower than any here, which would deepen its level or add one.", "HSE06 often makes so wide a gap too narrow, by a few tenths of an eV or, in the widest, by over 2 eV, so levels may lie further from one edge or both than is given, and one just inside the true gap may be missed."]}, "run_times": {"this_property": ["Our DFT code, r²SCAN single point (16 atoms, 45 k-points): 6 s on 4 vCPUs (AMD EPYC).", "Our DFT code, HSE06 single point with band energies (16 atoms, 3×3×3 k-mesh, bands at 1 k-point): 25 s on 16 vCPUs (AMD EPYC).", "Our DFT code, r²SCAN single point with band energies (16 atoms, 108 k-points, bands at 4 k-points): 12 s on 4 vCPUs (AMD EPYC).", "Our DFT code, r²SCAN DFPT Γ-point phonons, permittivity and Born charges with their ground state (16 atoms, 45 k-points, 45-point k-mesh for the density and further k-points of its own for the field's response): 26 s on 16 vCPUs (AMD EPYC).", "pydefect, finite-size charge corrections, 15 runs: 2 to 3 s each on 4 vCPUs (AMD EPYC), summing to 38 s.", "Its runs, timed or not, include those on the perfect crystal, and the semilocal search for the defect's structures."]}}